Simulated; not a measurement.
{"formula": "Cs2Te4O9", "space_group": "I-42d", "property": "band gap", "method": {"name": "HSE06, without phonons or spin–orbit coupling, but for the values that name the coupling", "program": "dft", "known_error": "In our tests on 150 semiconductors to which it gave 1 to 4 eV, HSE06 missed the measured gap by 0.3 eV on average, and was up to about 1 eV too narrow in ionic ones."}, "notes": ["The change that spin–orbit coupling makes to the gap is from HSE06 made self-consistent with it.", "In our tests on 16 gaps under 4 eV, HSE06 with the coupling was 0.2 eV narrower than measured on average, and it can be 1 eV narrower in an ionic crystal."], "structure": {"cell": {"a": 10.8, "c": 20.615}, "sites": [["Cs", "8c", 0, 0, 0.2455], ["Cs", "8d", 0.2803, 0.25, 0.125], ["Te", "16e", 0.1108, 0.1341, 0.4283], ["Te", "16e", 0.1212, 0.1247, 0.9381], ["O", "8c", 0, 0, 0.398], ["O", "16e", 0.0039, 0.7015, 0.7661], ["O", "16e", 0.0544, 0.2147, 0.3482], ["O", "16e", 0.0658, 0.1714, 0.0207], ["O", "16e", 0.1739, 0.7144, 0.0527]], "relaxed_in": "r²SCAN", "starting_structure": "a calculated one from the Materials Project"}, "values": {"band_gap_eV": 3.81, "gap_type": "direct", "valence_top_at": "Γ", "conduction_bottom_at": "Γ", "least_direct_gap_eV": 3.81, "band_gap_with_spin_orbit_eV": 3.76, "least_direct_gap_with_spin_orbit_eV": 3.76}, "ground_state": {"method": "r²SCAN", "program": "dft", "energy_above_hull_meV_per_atom": 0, "band_gap_eV": 3.06, "band_gap_with_spin_orbit_eV": 3.01, "magnetic_order": "none"}, "run_times": {"this_property": ["HSE06 single point (60 atoms, 9 k-points): 32 s on 32 vCPUs (AMD EPYC).", "HSE06+SOC single point (60 atoms, 9 k-points): 6.9 min on 32 vCPUs (Intel Xeon).", "Together these used 4.0 vCPU-hours."]}}